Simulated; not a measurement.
{"formula": "LaCuOS", "space_group": "P4/nmm", "property": "dielectric response", "method": {"name": "r²SCAN perturbation theory, at 0 K", "program": "dft", "known_error": "In our tests against measurements, in r²SCAN, electronic permittivities over 5, in transition metals' compounds, were typically 16% too high (12 crystals), and static ones from 20 to 40 were 16% off (20, mostly measured at room temperature)."}, "notes": ["Our six compounds of Cu had electronic permittivities 15 to 38% too high.", "The indices and the reflectance, at normal incidence, hold well below the gap and above the vibrations, and the polarisability is by Clausius and Mossotti's relation. A single permittivity is a mean over directions, and the single index and the reflectance follow from the mean electronic permittivity. The principal indices are listed lowest first, and the birefringence is their spread.", "Tensors have x along a and y in the plane of a and b, and a Born tensor is that of the atom at its site's listed position, with a row for each direction of the field.", "The listed frequencies are harmonic, at Γ and transverse, with each degenerate set given once. Stability away from Γ wasn't calculated.", "The remaining notes are on the crystal's structure and ground state.", "r²SCAN puts Cu's and Ag's filled d levels too high, so such a compound's gap is typically 0.6 to 1.1 eV too narrow, and can close."], "values": {"static_permittivity": 20.8, "electronic_permittivity": 6.67, "ionic_permittivity": 14.1, "refractive_index": 2.58, "principal_refractive_indices": [2.447, 2.647, 2.647], "birefringence": 0.199, "reflectance_below_the_gap": 0.195, "electronic_polarisability_Å3_per_formula_unit": 10.5, "static_permittivity_tensor": [[22.9, 0, 0], [0, 22.9, 0], [0, 0, 16.6]], "electronic_permittivity_tensor": [[7.0, 0, 0], [0, 7.0, 0], [0, 0, 5.99]], "born_charges_e": [{"site": "La", "mean": 4.62, "tensor": [[4.55, 0, 0], [0, 4.55, 0], [0, 0, 4.76]]}, {"site": "Cu", "mean": 0.76, "tensor": [[0.99, 0, 0], [0, 0.99, 0], [0, 0, 0.3]]}, {"site": "O", "mean": -3.16, "tensor": [[-3.07, 0, 0], [0, -3.07, 0], [0, 0, -3.34]]}, {"site": "S", "mean": -2.22, "tensor": [[-2.47, 0, 0], [0, -2.47, 0], [0, 0, -1.72]]}], "infrared_active_frequencies_cm-1": [63, 102, 145, 164, 314, 469], "permittivity_that_each_adds": [0.75, 0.7, 6.63, 2.06, 3.21, 0.77], "other_optical_frequencies_cm-1": [64, 91, 117, 202, 227, 281, 305, 459], "highest_polar_longitudinal_frequency_cm-1": 561}, "structure": {"origin_choice": 2, "cell": {"a": 3.98, "c": 8.535}, "sites": [["La", "2c", 0.25, 0.25, 0.3515], ["Cu", "2a", 0.75, 0.25, 0], ["O", "2b", 0.75, 0.25, 0.5], ["S", "2c", 0.25, 0.25, 0.8418]], "relaxed_in": "r²SCAN", "starting_structure": "a measured one from the Crystallography Open Database"}, "ground_state": {"method": "r²SCAN", "program": "dft", "energy_above_hull_meV_per_atom": 0, "magnetic_order": "none"}, "notes_on_the_results": {"notes": ["Of the 14.1 that the ions add to the mean permittivity, 6.63 comes from the vibration at 145 cm⁻¹ (kinetic energy 83% S and 13% Cu), 3.21 from that at 314 cm⁻¹ (91% O) and 2.06 from that at 164 cm⁻¹ (77% S and 17% Cu). The lowest vibration that adds 0.1 or more is at 63 cm⁻¹ (62% Cu and 32% La), and adds 0.75. The polar vibrations' mean frequency, weighted by what each adds and taken over inverse squares, is 143 cm⁻¹.", "The lowest optical vibration's kinetic energy is 62% Cu and 32% La, and the highest one's 90% O.", "The structure's symmetry forbids piezoelectricity."]}, "run_times": {"this_property": ["r²SCAN DFPT Γ-point phonons, permittivity and Born charges with their ground state (8 atoms, 100 k-points, 400-point k-mesh for the field's response in a reduced basis): 70 s on 16 vCPUs (AMD EPYC)."]}}